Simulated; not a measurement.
{"formula": "HfNi9Si2", "space_group": "P4/mmm", "property": "orbital make-up of the electronic states", "method": {"name": "r²SCAN, with Löwdin's projections of the states", "program": "our DFT code", "known_error": "In our tests on 61 crystals, our DFT code and VASP agreed within 0.05 eV on a centre and 1 point on a share nine times in ten, but another choice of orbitals often changes a share by 10 to 60% of itself, and typically moves a centre by 0.1 eV, or by 0.3 for an early metal's d and 0.7 for a metal's p."}, "notes": ["Our DFT code projects the states on free atoms' orbitals, made orthogonal by Löwdin's method, and our own script averages over energy, so counts and shares are approximate.", "A shell's centre is the mean energy of the middle 80% of its filled states, over all its element's atoms, and its marks are the means around their 10% and 90% points. Its count includes its share of the bonds, so a formally empty shell has one too.", "Energies are from the Fermi level, and states are counted down to −12 eV, or −17 for Hf 5d and Si 3p. A shell may have gaps between its marks, so its centre is a mean and needn't be a level. Weight in a distant band can pull a mark far out, and the centre too.", "Densities of states are of both spins, and are converged to about 5%, except beside narrow peaks and in dips. Those at the Fermi level are averaged over about 0.1 eV, so beside a steep edge they take in its tail.", "The rest of the states lies in shells that aren't named, such as most elements' outer s, or in no orbital, as between the atoms. Most metals' empty p shells aren't projected on, so their neighbours' counts and shares take in part of that weight.", "These states are calculated without spin–orbit coupling, which would split Hf 5d."], "structure": {"cell": {"a": 3.571, "c": 10.473}, "sites": [["Hf", "1a", 0, 0, 0], ["Ni", "1c", 0.5, 0.5, 0], ["Ni", "2e", 0, 0.5, 0.5], ["Ni", "2h", 0.5, 0.5, 0.3418], ["Ni", "4i", 0, 0.5, 0.1829], ["Si", "2g", 0, 0, 0.3396]], "relaxed_in": "r²SCAN", "starting_structure": "a calculated one from the Alexandria database"}, "values": {"filled_shells": {"Hf 5d": {"electrons_per_atom": 3.3, "centre_eV": -3.35, "lower_mark_eV": -5.3, "upper_mark_eV": -1.3}, "Ni 3d": {"electrons_per_atom": 8.9, "centre_eV": -2.12, "lower_mark_eV": -4.1, "upper_mark_eV": -0.7}, "Si 3p": {"electrons_per_atom": 3.0, "centre_eV": -5.08, "lower_mark_eV": -7.4, "upper_mark_eV": -2.2}}, "states_at_the_fermi_level_per_eV_per_atom": 0.39, "mean_states_per_eV_per_atom_in_ranges_from_the_fermi_level": {"−1.5 to 0 eV": 1.68, "−0.3 to 0 eV": 0.82, "0 to 0.3 eV": 0.22, "0 to 1.5 eV": 0.44}, "shares_at_the_fermi_level_percent": {"Ni 3d": 88, "Si 3p": 5, "Hf 5d": 1, "the rest": 6}, "states_at_the_fermi_level_per_eV_per_atom_of_its_element": {"Hf 5d": 0.062, "Ni 3d": 0.45, "Si 3p": 0.13}}, "ground_state": {"method": "r²SCAN", "program": "our DFT code", "energy_above_hull_meV_per_atom": 23, "magnetic_order": "none"}, "notes_on_the_results": {"notes": ["Within 1.5 eV of the Fermi level the density of states, per eV and atom and averaged over about 0.1 eV, is highest (2.74) at −1.30 eV. It stays above half of that from −2.88 to −0.68 eV, which reaches beyond those 1.5 eV. Within 1.5 eV of the Fermi level it is lowest (0.20) at +0.15 eV."]}, "run_times": {"this_property": ["Our DFT code, r²SCAN single point with density of states (12 atoms, 400 k-points, 2,268-point k-mesh for the density of states): 30 s on 16 vCPUs (AMD EPYC)."]}}